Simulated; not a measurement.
{"formula": "La3GaO6", "space_group": "Cmc2_1", "property": "band gap under pressure", "method": {"name": "r²SCAN, from cells of slightly less and more volume with the shape and atoms relaxed, at 0 K", "program": "dft", "known_error": "In our tests of r²SCAN on nine mostly stiff crystals without moments, the gap's dE/d ln V was on average 1.0 eV from the measured one and its dE/dP 7 meV per GPa, though a soft crystal's error per GPa can be many times that."}, "notes": ["The remaining notes are on the crystal's structure and ground state.", "The gap in r²SCAN is typically 20 to 30% too narrow, by our tests."], "caution": "Some of these results are doubtful; see the notes after them.", "values": {"gap_slope_with_pressure_meV_per_GPa": 25.5, "gap_slope_with_log_volume_eV": -3.15, "least_direct_gap_slope_with_log_volume_eV": null, "hydrostatic_bulk_modulus_GPa": 123}, "structure": {"cell": {"a": 9.404, "b": 11.829, "c": 5.684}, "sites": [["La", "4a", 0, 0.1053, 0], ["La", "8b", 0.1937, 0.3929, 0.0375], ["Ga", "4a", 0, 0.3085, 0.5752], ["O", "4a", 0, 0.286, 0.2537], ["O", "4a", 0, 0.4547, 0.6992], ["O", "8b", 0.1516, 0.2402, 0.7365], ["O", "8b", 0.159, 0.0114, 0.2719]], "relaxed_in": "r²SCAN", "starting_structure": "a calculated one from the Materials Project"}, "ground_state": {"method": "r²SCAN", "program": "dft", "energy_above_hull_meV_per_atom": 0, "band_gap_eV": 4.45, "magnetic_order": "none"}, "notes_on_the_results": {"notes": ["With 2% less and more volume (steps of 0.02 in ln V), and the shape and atoms relaxed, the pressure changes by +2.59 and −2.34 GPa, which is a bulk modulus of 123 GPa. Each 1% of volume changes a by 0.38%, b by 0.39% and c by 0.23%.", "The r²SCAN gap changes by +61 meV when squeezed and by −65 meV when stretched, so dE/d ln V is −3.15 eV and dE/dP is 25.5 meV per GPa.", "The least direct gap changes by +47 meV when squeezed and by −61 meV when stretched. Those make no single slope. The squeezed side alone gives a dE/d ln V of −2.34 eV and the stretched side −3.03, and neither counts as a result."]}, "run_times": {"this_property": ["r²SCAN relaxation in a fixed cell, 6 runs (20 atoms, 120 k-points): from 25 s (3 steps) to 39 s (5 steps) on 16 vCPUs (AMD EPYC), summing to 3.1 min.", "r²SCAN single point with band energies, 3 runs (20 atoms, 32 k-points): from 14 s to 16 s (both of those: bands at 39 k-points) on 16 vCPUs (AMD EPYC), summing to 46 s.", "Together these used 63 vCPU-minutes."]}}